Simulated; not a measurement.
{"formula": "Mg2Ti3VS8", "space_group": "Cm", "property": "relaxed structure and formation energy", "method": {"name": "r²SCAN", "program": "dft", "known_error": "On magnetic metals in our tests, it missed measured formation enthalpies by 0.08 eV per atom and volumes by 2% on average. Its competing phases and elements may have used any of our builds. Put on one zero, their energies agreed within 0.13 meV per atom in nine of ten, but about one magnetic run in fifty ended in another state."}, "notes": ["A learned potential took the relaxation's first steps, and DFT finished it. No distortion of lower symmetry was looked for, except any that an order of spins or orbitals brings, so the crystal may be unstable against one.", "The hull is built from a list of measured and predicted phases of these elements, in the same method. Most of those were relaxed by a learned potential and then loosely by DFT, which in a few left the potential's cell as it was.", "In our tests the cohesive energies of 22 transition metals missed by 0.4 eV per atom on average, and a compound carries its elements' errors in proportion.", "The states at the Fermi level are averaged over about 0.1 eV.", "A label such as Mg1 counts that element's sites, in the structure's order.", "Without a U, r²SCAN can turn an insulating sulfide or selenide with moments into a metal, as r²SCAN did GaV₄S₈ in our tests, though most such metals had no gap in HSE06 either.", "r²SCAN can give a metal moments that are too large, or that the real one lacks, and can choose the wrong order."], "values": {"formation_energy_eV_per_atom": -1.538, "energy_above_hull_meV_per_atom": 57, "cohesive_energy_eV_per_atom": 4.81, "band_gap_eV": 0.0, "states_at_fermi_level_per_eV_per_atom": 0.19, "unenhanced_sommerfeld_coefficient_mJ_per_K2_per_mol_of_atoms": 0.45, "density_g_per_cm3": 3.02, "volume_Å3_per_atom": 19.6, "magnetic_order": "ferromagnetic", "kind_of_order_is_decided_in_this_method": true, "net_moment_μB_per_formula_unit": 5.0, "dimensions_of_bonding": 3, "is_polar": true, "nearest_neighbours_Å": {"Mg–S": 2.39, "Ti–S": 2.43, "V–S": 2.48}, "neighbours": {"Mg1 and Mg2": "4 S at 2.39 to 2.42 Å [MgS₄ tetrahedron, angles 103 to 117°]", "Ti1 and Ti2": "6 S at 2.43 to 2.53 Å [TiS₆ octahedron, angles 79 to 96°]", "V": "6 S at 2.48 to 2.51 Å [VS₆ octahedron, angles 80 to 96°]", "S1 and S3": "1 Mg at 2.41 to 2.42 Å and 3 Ti at 2.47 to 2.53 Å", "S2, S4, S5 and S6": "1 Mg at 2.39 to 2.42 Å, 1 V at 2.48 to 2.51 Å and 2 Ti at 2.43 to 2.53 Å"}, "shortest_distances_of_other_pairs_Å": {"Ti–Ti": 3.44, "Ti–V": 3.46}, "lowest_mixture_of_other_formulas": [{"formula": "Ti3VS6", "space_group": "R-3", "share_of_atoms": 0.714, "formation_energy_eV_per_atom": -1.562, "structure_is_from": "the Materials Project"}, {"formula": "MgS", "space_group": "Fm-3m", "share_of_atoms": 0.286, "formation_energy_eV_per_atom": -1.677, "structure_is_from": "the Materials Project"}], "energy_above_that_mixture_meV_per_atom": 57}, "structure": {"cell": {"a": 12.583, "b": 7.287, "c": 7.328, "beta": 125.25}, "sites": [["Mg", "2a", 0, 0, 0], ["Mg", "2a", 0.2491, 0, 0.7451], ["Ti", "2a", 0.6102, 0, 0.3857], ["Ti", "4b", 0.3577, 0.2641, 0.36], ["V", "2a", 0.6198, 0, 0.8675], ["S", "2a", 0.3686, 0, 0.1481], ["S", "2a", 0.3763, 0, 0.5974], ["S", "2a", 0.8543, 0, 0.5979], ["S", "2a", 0.8608, 0, 0.1267], ["S", "4b", 0.1031, 0.261, 0.6096], ["S", "4b", 0.1216, 0.2791, 0.1304]], "relaxed_in": "r²SCAN", "before_relaxation": {"source": "a calculated one from the Materials Project", "space_group": "R-3m", "cell": {"a": 7.298, "c": 18.032}, "sites": [["Mg", "6c", 0, 0, 0.3751], ["Ti", "9d", 0.5, 0, 0.5], ["V", "3a", 0, 0, 0], ["S", "6c", 0, 0, 0.241], ["S", "18h", 0.1532, 0.8468, 0.0866]]}}, "notes_on_the_results": {"notes": ["The crystal's relaxation began in space group R-3m with 14 atoms in the primitive cell, and didn't keep that symmetry.", "Through its 4 S, each Mg shares corners with 9 Ti and 3 V. Through its 6 S, each Ti shares edges with 4 Ti and 2 V, and corners with 6 Mg. Through its 6 S, V shares edges with 6 Ti, and corners with 6 Mg.", "The formation energy is relative to hcp Mg, ω-Ti (lower in r²SCAN than its usual form), bcc V and orthorhombic S₈.", "Another structure of this formula, one from the Materials Project in space group R-3m, lies 3 meV per atom above the crystal, which counts as a tie, and has nearly the same volume."]}, "run_times": {"relaxation_and_ground_state": ["The learned potential PET-OMat, first guess at the structure, which DFT may not use (14 atoms): 10 s on 4 vCPUs (Intel Xeon).", "r²SCAN single point, 5 runs (14 atoms): from 11 s to 17 s (both of those: 4×4×4 k-mesh, spin-polarised, light settings) on 4 vCPUs (Intel Xeon), summing to 70 s.", "r²SCAN single point, 17 runs (spin-polarised): from 7 s (14 atoms, 6×6×6 k-mesh, light settings) to 86 s (28 atoms, 192 k-points) on 16 vCPUs, summing to 7.9 min.", "r²SCAN relaxation, 5 runs (spin-polarised): from 30 s (14 atoms, 5×5×5 k-mesh, 5 steps) to 3.0 min (28 atoms, 75 k-points, 12 steps) on 16 vCPUs, summing to 6.7 min.", "r²SCAN single point with band energies, 3 runs (14 atoms, 7×7×7 k-mesh, spin-polarised): from 26 s (bands at 5 k-points) to 54 s (bands at 239 k-points) on 16 vCPUs (AMD EPYC), summing to 1.9 min.", "Together these used 4.5 vCPU-hours."]}}